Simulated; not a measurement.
{"material": "amorphous Ge₄₄S₅₆", "family": "infrared chalcogenide glasses", "design": {"base": "S", "second": "Ge", "second_percent": 44, "third": null, "third_percent": 0, "fourth": null, "fourth_percent": 0}, "nominal_atomic_percent": {"Ge": 44.0, "S": 56.0}, "method": "A learned potential (a NEP) cooled 6 melts of about 100 atoms (starting temperature 1200 K) at 0.7 K/ps, under 0.3 GPa, and another, PET-MAD, annealed them. r²SCAN+rVV10 then relaxed each glass's atoms and volume at 0 K. The melts were cooled under a load, which was chosen to bring six trial glasses near their measured densities. So fast a quench leaves more disorder than a real glass has, and the composition may really crystallise or unmix. VASP then calculated the cells in r²SCAN+rVV10 at one k-point, without spin. A cell counts as relaxed if no force is over 0.15 eV/Å. A learned potential proposes how the ions follow a strain or a field, and directions in which it slides are pinned. That can leave one cell's modulus a fifth too high. The moduli are Voigt's averages, an upper bound. Neighbours are counted within 0.4 Å of the sum of their covalent radii but not across four-membered rings, and their means are over the atoms. The mean bond length averages each kind of bond's median. The formation energy is from the elements' crystals and molecules, whose runs had their own cutoff and k-meshes, with no correction. The electrons' responses are plain r²SCAN's. The spectrum is of independent electrons on a finer mesh, with the empty bands raised by HSE06's shift. Tauc's line is fitted where α is 100,000 to 400,000 per cm. The index is at 1550 nm, from that spectrum alone. The index leaves out the defects' absorption, below the Tauc gap or under 0.25 eV in r²SCAN. A nearly gapless cell's index can be a fifth from the others'.", "check_against_measurements": {"summary": "Against measurements on chalcogenide films and glasses, this method's mean error, and its root-mean-square error in a change, were: density 3% low and 4% (32 cases, and 1 with no value); Young's modulus 14% low and 20% (32 cases); index 7% high and 11% (18 cases); dielectric constant κ 4% high and 24% (8 cases, and 2 with no value); Tauc gap 22% low and 29% (27 cases). Over amorphous materials of all sorts, they were 1% high and 2% for 50 bond lengths, and 1% high and 13% for 53 coordination numbers. Between like materials the Tauc gap did no better than predicting no change. There were too few cases to judge dielectric constant κ. No formation energy or thermal conductivity was compared.", "properties": {"density": {"bar": "met", "least_change_taken_as_resolved": "10%"}, "Young's modulus": {"bar": "missed, with an error in a change of 20%, against a bar of 13% and 44% for predicting no change", "least_change_taken_as_resolved": "22%"}, "refractive index": {"bar": "missed, with an error in a change of 11%, against a bar of 3.5% and 22% for predicting no change", "least_change_taken_as_resolved": "13%"}, "mean bond length": {"bar": "missed, with an error in a change of 2.7% among films, against a bar of 2% and 22% for predicting no change", "least_change_taken_as_resolved": "4%"}, "mean coordination number": {"bar": "missed, with an error in a change of 13% (15% among films), against a bar of 10% and 69% for predicting no change", "least_change_taken_as_resolved": "17%"}}, "failed": {"Tauc gap, between like materials": "an error in a change of 29%, against a bar of 9% and 24% for predicting no change"}}, "remarks": ["Tauc's line is fitted to the cells' mean r²SCAN spectrum of independent electrons, raised by that much, where α is 100,000 to 400,000 cm⁻¹."], "density_g_per_cm3": {"mean": 3.313, "standard_error": 0.028, "cells": 6}, "youngs_modulus_gpa": {"mean": 28.505, "standard_error": 1.167, "cells": 6}, "refractive_index": {"mean": 2.642, "standard_error": 0.026, "cells": 4}, "static_dielectric_constant": {"mean": 12.623, "standard_error": 0.732, "cells": 4}, "tauc_gap_ev": {"mean": 1.388, "standard_error": 0.073, "cells": 4}, "mean_coordination": {"mean": 2.833, "standard_error": 0.012, "cells": 6}, "mean_bond_length_angstrom": {"mean": 2.303, "standard_error": 0.006, "cells": 6}, "formation_energy_ev_per_atom": {"mean": -0.211, "standard_error": 0.006, "cells": 6}, "reuss_lower_bound_on_youngs_modulus_gpa": 25.683, "neighbours": {"Ge": {"Ge": {"number": 0.712, "median_distance_angstrom": 2.524}, "S": {"number": 2.864, "median_distance_angstrom": 2.275}}, "S": {"Ge": {"number": 2.25, "median_distance_angstrom": 2.275}}}, "spectrum": {"note": "Near and below the gap it includes the defect states that so fast a quench leaves.", "photon_energy_ev": [0.4, 0.9, 1.4, 1.9, 2.4, 2.9, 3.4, 3.9, 4.4], "epsilon_2": [0.0, 0.0, 0.283, 0.969, 2.616, 3.566, 4.786, 5.863, 7.011]}, "notes_on_the_results": {"remarks": ["HSE06's highest filled and lowest empty levels at Γ, which may be a defect's, lie 1.50, 1.88, 1.09, 1.66 eV apart in the cells. It puts the six levels on each side of the gap 0.49 eV further apart, on average, than r²SCAN does.", "The cells' own indices are 2.718, 2.616, 2.612, 2.618, and those cells' mean density is 3.335 g/cm³."]}, "run_times": ["melt and quench on a learned NEP in LAMMPS, and an anneal on PET-MAD-S 1.6, 6 runs (100 atoms): 824 to 1,385 s each on 4 vCPUs (AMD EPYC, Intel Xeon).", "r²SCAN+rVV10 relaxation in VASP, 6 runs (100 atoms): 644 to 1,295 s each on 16 vCPUs (AMD EPYC).", "r²SCAN response to a field in VASP, 4 runs (100 atoms): 973 to 3,380 s each on 16 vCPUs (AMD EPYC, Intel Xeon).", "r²SCAN+rVV10 force constants in VASP, 4 runs (100 atoms): 500 to 711 s each on 16 vCPUs (AMD EPYC, Intel Xeon).", "r²SCAN+rVV10 elastic constants in VASP, 6 runs (100 atoms): 624 to 1,193 s each on 16 vCPUs (AMD EPYC, Intel Xeon).", "HSE06 levels in VASP, 4 runs (100 atoms): 107 to 169 s each on 16 vCPUs (AMD EPYC, Intel Xeon).", "r²SCAN optical spectrum in VASP, 4 runs (100 atoms): 321 to 761 s each on 16 vCPUs (AMD EPYC, Intel Xeon)."]}